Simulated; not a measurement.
{"formula": "C5H6ClNO4S2", "space_group": "P2_1/c", "property": "orbital make-up of the electronic states", "method": {"name": "r²SCAN+rVV10, with Löwdin's projections of the states", "program": "our DFT code", "known_error": "In our tests on 61 crystals, our DFT code and VASP agreed within 0.05 eV on a centre and 1 point on a share nine times in ten, but another choice of orbitals often changes a share by 10 to 60% of itself, and typically moves a centre by 0.1 eV, or by 0.3 for an early metal's d and 0.7 for a metal's p."}, "notes": ["Our DFT code projects the states on free atoms' orbitals, made orthogonal by Löwdin's method, and our own script averages over energy, so counts and shares are approximate.", "A shell's centre is the mean energy of the middle 80% of its filled states, over all its element's atoms, and its marks are the means around their 10% and 90% points. Its count includes its share of the bonds, so a formally empty shell has one too.", "Energies are from the valence-band top, and states are counted down to −12 eV. A shell may have gaps between its marks, so its centre is a mean and needn't be a level. Weight in a distant band can pull a mark far out, and the centre too.", "The shares of the highest filled and the lowest empty state are means over any states that are degenerate with them. Those within 0.3 eV can differ, since a flatter band nearby can outweigh that state.", "The rest of the states lies in shells that aren't named, such as most elements' outer s, or in no orbital, as between the atoms.", "The remaining notes are on the crystal's structure and ground state.", "In a crystal of molecules, the gap in r²SCAN+rVV10 was typically 35 to 45% narrower than by G₀W₀ in our tests."], "caution": "Some of these results are doubtful; see the notes after them.", "values": {"filled_shells": {"C 2p": {"electrons_per_atom": 2.3, "centre_eV": -4.83, "lower_mark_eV": -8.5, "upper_mark_eV": -2.1}, "H 1s": {"electrons_per_atom": 0.7, "centre_eV": -4.77, "lower_mark_eV": -9.7, "upper_mark_eV": -1.8}, "O 2p": {"electrons_per_atom": 4.5, "centre_eV": -3.44, "lower_mark_eV": -7.0, "upper_mark_eV": -0.8}, "N 2p": {"electrons_per_atom": 3.8, "centre_eV": -5.66, "lower_mark_eV": -10.3, "upper_mark_eV": -1.0}, "S 3p": {"electrons_per_atom": 3.8, "centre_eV": -2.28, "lower_mark_eV": -6.7, "upper_mark_eV": -0.2}, "Cl 3p": {"electrons_per_atom": 5.1, "centre_eV": -2.34, "lower_mark_eV": -6.4, "upper_mark_eV": -0.9}}, "shares_within_0.3_eV_of_the_valence_band_top_percent": {"S 3p": 66, "O 2p": 18, "Cl 3p": 5, "C 2p": 4, "N 2p": 2, "the rest": 5}, "shares_within_0.3_eV_of_the_conduction_band_bottom_percent": {"C 2p": 46, "O 2p": 24, "S 3p": 11, "Cl 3p": 5, "N 2p": 1, "H 1s": 1, "the rest": 13}, "shares_of_the_highest_filled_state_percent": {"S 3p": 73, "O 2p": 12, "Cl 3p": 6, "C 2p": 3, "N 2p": 2, "the rest": 4}, "shares_of_the_lowest_empty_state_percent": {"C 2p": 48, "O 2p": 24, "S 3p": 9, "Cl 3p": 4, "H 1s": 1, "N 2p": 1, "the rest": 14}}, "structure": {"cell": {"a": 4.912, "b": 11.507, "c": 16.147, "beta": 97.31}, "sites": [["C", "4e", 0.0293, 0.1376, 0.1002], ["C", "4e", 0.0914, 0.1591, 0.5957], ["C", "4e", 0.2308, 0.604, 0.4542], ["C", "4e", 0.2291, 0.5428, 0.0821], ["C", "4e", 0.3633, 0.7267, 0.7209], ["H", "4e", 0.0061, 0.6572, 0.3361], ["H", "4e", 0.187, 0.0711, 0.1016], ["H", "4e", 0.192, 0.5888, 0.5183], ["H", "4e", 0.3094, 0.5238, 0.4299], ["H", "4e", 0.3872, 0.0947, 0.5254], ["H", "4e", 0.387, 0.6713, 0.4543], ["O", "4e", 0.0785, 0.64, 0.8576], ["O", "4e", 0.1572, 0.2387, 0.0667], ["O", "4e", 0.3642, 0.6146, 0.05], ["O", "4e", 0.4975, 0.7018, 0.2602], ["N", "4e", 0.2457, 0.0728, 0.5645], ["S", "4e", -0.0054, 0.5818, 0.1558], ["S", "4e", 0.0553, 0.7421, 0.6531], ["Cl", "4e", 0.4608, 0.5777, 0.7207]], "relaxed_in": "r²SCAN+rVV10", "starting_structure": "a measured one from the Crystallography Open Database"}, "ground_state": {"method": "r²SCAN+rVV10", "program": "our DFT code", "energy_above_hull_meV_per_atom": 211, "magnetic_order": "none"}, "notes_on_the_results": {"notes": ["What a shell has below the lowest energy that is counted, as in the 2s bands of N, O and F, is left out, so its count can be short. That limit may run through a band here, so the marks and centres of N 2p may depend on it."]}, "run_times": {"this_property": ["Our DFT code, r²SCAN+rVV10 single point with density of states (76 atoms, 45 k-points, 240-point k-mesh for the density of states): 3.6 min on 16 vCPUs (Intel Xeon)."]}}